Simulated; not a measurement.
{"formula": "Ge4Se3S", "space_group": "P-1", "property": "a dopant's or impurity's charge states, levels and formation energy", "of": {"defect": "interstitial Ti"}, "series": ["Guests between the atoms in Ge4Se3S (P-1)", "Ti between the atoms in different crystals"], "results": {"r²SCAN+rVV10": {"method": {"name": "r²SCAN+rVV10 supercell at one k-point, searched from several starting structures in PBEsol, corrected for its size, and set against HSE06's band edges, with the energies of the states that are stable or nearly so from a larger supercell of 144 atoms at four k-points", "program": "VASP 6.6.1 for the supercells and the alignment of the band edges, and our DFT code for the host's permittivities, gap in HSE06 and competing phases, with our own scripts for the search, the relaxations and the size correction", "known_error": "As it's run here, against 10 measured levels of interstitials (all in Si or Ge), this method was 0.08 eV off on average, or 7% of the gap (18% at worst), where guessing mid-gap is 27% off. Any that it didn't find in the gap (2) count as at its edge. That passed our mark. The tests of the method as it's run here weren't blind: the calculation, and our rules for which values count, were refined after results on those cases had been seen, though nothing was fitted to them. Formation energies were checked only for 8 interstitial 3d metals in Si, and were 0.43 eV (16%) from measured ones on average, and mostly too low.", "formation_energies": "They are VASP's, all lowered by 0.04 eV, which is our DFT code's difference from it on single points at a charge of +2, each with its own elements. That is because VASP's PAW files here are lighter."}, "values": {"host_band_gap_in_HSE06_eV": 1.46, "stable_charges": [4, 3, 2, 0, -1, -2], "further_charges_may_be_stable": true, "transition_levels": [{"charges": "+4/+3", "above_valence_band_eV": 0.05, "below_conduction_band_eV": 1.4}, {"charges": "+3/+2", "above_valence_band_eV": 0.46, "below_conduction_band_eV": 0.99}, {"charges": "+2/0", "above_valence_band_eV": 0.88}, {"charges": "0/-1", "above_valence_band_eV": 1.1, "below_conduction_band_eV": 0.35}, {"charges": "-1/-2", "above_valence_band_eV": 1.33, "below_conduction_band_eV": 0.12}], "formation_energy_with_fermi_level_at_valence_band_top_eV": {"+4": -1.7, "+3": -1.65, "+2": -1.19, "+1": -0.27, "0": 0.56, "-1": 1.66, "-2": 3.0}, "formation_energy_with_fermi_level_in_mid_gap_eV": 0.26, "growth_for_these_energies": {"chemical_potentials_from_elements_at_0_K_eV": {"Ti": 0.0}}, "unpaired_electrons": {"+4": 0, "+3": 1, "+2": 2, "0": 2, "-1": 1, "-2": 2}, "capture_of_a_carrier": {"check_of_the_relaxation_energy": {"method": "r²SCAN+rVV10 in VASP, on its own structures, corrected for each cell's size", "in_the_first_supercell_at_one_k_point_eV": 0.17, "in_144_atoms_with_four_k_points_eV": 0.12}, "charge_before": 0, "captures": "hole", "zero_phonon_line_eV": 0.83, "relaxation_energy_eV": 0.17, "mean_phonon_energy_meV": 21, "huang_rhys_factor": 8.1, "classical_barrier_to_nonradiative_capture_eV": 0.67, "emission_peak_if_radiative_eV": 0.67, "emission_width_at_300_K_eV": 0.22}}, "bader_charges": {"method": "Bader's partition of r²SCAN+rVV10's density in our DFT code, on VASP's structures and spins, in units of e. They are usually much smaller than formal charges.", "by_the_cell's_charge": {"+4": {"guest": 1.67, "nearest_neighbours": [{"element": "Ge", "count": 2, "mean_charge": 0.65, "in_the_perfect_crystal": 0.74}, {"element": "Se", "count": 3, "mean_charge": -0.72, "in_the_perfect_crystal": -0.68}, {"element": "S", "count": 1, "mean_charge": -0.9, "in_the_perfect_crystal": -0.86}]}, "+3": {"guest": 1.55, "nearest_neighbours": [{"element": "Ge", "count": 2, "mean_charge": 0.64, "in_the_perfect_crystal": 0.74}, {"element": "Se", "count": 3, "mean_charge": -0.75, "in_the_perfect_crystal": -0.68}, {"element": "S", "count": 1, "mean_charge": -0.93, "in_the_perfect_crystal": -0.86}]}, "+2": {"guest": 1.44, "nearest_neighbours": [{"element": "Ge", "count": 2, "mean_charge": 0.6, "in_the_perfect_crystal": 0.74}, {"element": "Se", "count": 3, "mean_charge": -0.77, "in_the_perfect_crystal": -0.68}, {"element": "S", "count": 1, "mean_charge": -0.97, "in_the_perfect_crystal": -0.86}]}, "0": {"guest": 1.44, "nearest_neighbours": [{"element": "Ge", "count": 2, "mean_charge": 0.43, "in_the_perfect_crystal": 0.74}, {"element": "Se", "count": 3, "mean_charge": -0.79, "in_the_perfect_crystal": -0.68}, {"element": "S", "count": 1, "mean_charge": -0.97, "in_the_perfect_crystal": -0.86}]}, "−1": {"guest": 1.5, "nearest_neighbours": [{"element": "Ge", "count": 2, "mean_charge": 0.24, "in_the_perfect_crystal": 0.74}, {"element": "Se", "count": 3, "mean_charge": -0.8, "in_the_perfect_crystal": -0.68}, {"element": "S", "count": 1, "mean_charge": -0.95, "in_the_perfect_crystal": -0.86}]}, "−2": {"guest": 1.34, "nearest_neighbours": [{"element": "Ge", "count": 3, "mean_charge": 0.34, "in_the_perfect_crystal": 0.74}, {"element": "Se", "count": 3, "mean_charge": -0.79, "in_the_perfect_crystal": -0.68}, {"element": "S", "count": 1, "mean_charge": -1.01, "in_the_perfect_crystal": -0.86}]}}}, "second_code": {"method": "Our DFT code repeated the stable states in r²SCAN+rVV10 as single points on VASP's structures and spins, with its own PAW files and its own energies of the elements. It then searched each for a lower electronic state, with the spin free and the atoms held. The structures, the band edges, any change in a larger supercell and any hydrogen-like estimate are taken from the first calculation, so those aren't checked.", "levels_above_valence_band": {"(+4/+3)": {"VASP_eV": 0.05, "dft_eV": 0.03, "difference_as_percent_of_the_gap": -1.7}, "(+3/+2)": {"VASP_eV": 0.46, "dft_eV": 0.47, "difference_as_percent_of_the_gap": 0.8}, "(+2/0)": {"VASP_eV": 0.88, "dft_eV": 0.89, "difference_as_percent_of_the_gap": 0.8}, "(0/−1)": {"VASP_eV": 1.1, "dft_eV": 1.11, "difference_as_percent_of_the_gap": 1.0}, "(−1/−2)": {"VASP_eV": 1.33, "dft_eV": 1.34, "difference_as_percent_of_the_gap": 0.1}}, "formation_energy_from_the_elements_in_mid_gap": {"VASP_eV": 0.31, "dft_eV": 0.26, "difference_as_percent": -14.3}, "search_by_charge": {"+4": "It found no state more than 0.05 eV lower.", "+3": "It found no state more than 0.05 eV lower.", "+2": "It found no state more than 0.05 eV lower.", "0": "It found no state more than 0.05 eV lower.", "−1": "It found no state more than 0.05 eV lower.", "−2": "It found no state more than 0.05 eV lower."}}, "g0w0": {"method": "Our DFT code ran G₀W₀ from r²SCAN, without spin–orbit coupling, on the host's own cell, with a k-mesh of 3×3×2, and on the defect's closed shells, with the supercell's 64 sites and one k-point. A closed shell's quasiparticle gives the level with the atoms held, and our own code corrects that for the cell's size, taking its charge as a point. VASP's energy of the relaxation that follows is added where an electron leaves, and subtracted where one arrives. A level that takes several electrons at once is the mean of its steps. These levels weren't converged in the cell's size or checked against measurements, and a d or f level can depend strongly on the functional from which G₀W₀ starts.", "host's_gap_eV": 1.6, "levels": {"(+4/+3)": {"r²SCAN+rVV10's_level_as_percent_of_HSE06's_gap": 4, "G₀W₀'s_level_above_its_valence_band_eV": 0.18, "as_percent_of_its_gap": 12, "steps": [{"from_charge": 4, "to_charge": 3, "G₀W₀'s_level_with_the_atoms_held_eV": 0.34, "r²SCAN+rVV10's_relaxation_energy_eV": 0.07, "change_in_a_larger_supercell_eV": -0.08}]}}}}, "HSE06": {"method": {"name": "HSE06 supercell at one k-point, with the atoms relaxed from where r²SCAN+rVV10 left them after a search in PBEsol, and also from where the other hybrid did, and corrected for its size, with r²SCAN+rVV10's changes of energy in a larger supercell of 144 atoms at four k-points", "program": "Our DFT code, after the semilocal runs in VASP 6.6.1, with our own scripts for the search, the relaxations and the size correction", "known_error": "As it's run here, against 9 measured levels of interstitials (all in Si or Ge), this method was 0.13 eV off on average, or 12% of the gap (28% at worst), where guessing mid-gap is 26% off. Any that it didn't find in the gap (2) count as at its edge. That missed our pass mark, since it lacked over a fifth of the levels. It gave no value for 1 more. The tests of the method as it's run here weren't blind: the calculation, and our rules for which values count, were refined after results on those cases had been seen, though nothing was fitted to them."}, "values": {"host_band_gap_eV": 1.46, "stable_charges": [3, 2, 1, 0, -1, -2], "transition_levels": [{"charges": "+3/+2", "above_valence_band_eV": 0.52, "below_conduction_band_eV": 0.95}, {"charges": "+2/+1", "above_valence_band_eV": 0.93, "below_conduction_band_eV": 0.53}, {"charges": "+1/0", "above_valence_band_eV": 0.96, "below_conduction_band_eV": 0.51}, {"charges": "0/-1", "above_valence_band_eV": 1.08, "below_conduction_band_eV": 0.38}, {"charges": "-1/-2", "above_valence_band_eV": 1.46, "below_conduction_band_eV": 0.0}], "capture_of_a_carrier": {"check_of_the_relaxation_energy": {"method": "r²SCAN+rVV10 in VASP, on its own structures, corrected for each cell's size", "in_the_first_supercell_at_one_k_point_eV": 0.77, "in_144_atoms_with_four_k_points_eV": 0.21, "note": "If the defect's level is nearly degenerate, those four can hide a real Jahn–Teller distortion, and that cell's value may itself be too low."}, "doubt": "In r²SCAN+rVV10 a larger supercell with four k-points makes the relaxation energy 73% lower. If the defect's level is nearly degenerate, those four can hide a real Jahn–Teller distortion, and that cell's value may itself be too low. Neither cell's value is known to be right. This capture's own is the first cell's, so it and the distance, Huang–Rhys factor, barrier and emission that go with it can't be trusted. The zero-phonon line doesn't depend on it.", "charge_before": 1, "captures": "hole", "zero_phonon_line_eV": 0.93, "relaxation_energy_eV": null, "mean_phonon_energy_meV": null, "huang_rhys_factor": null, "classical_barrier_to_nonradiative_capture_eV": null, "emission_peak_if_radiative_eV": null, "emission_width_at_300_K_eV": null}}}, "DD-RSH-CAM": {"method": {"name": "DD-RSH-CAM supercell at one k-point, with the atoms relaxed from where r²SCAN+rVV10 left them after a search in PBEsol, and also from where the other hybrid did, and corrected for its size, with r²SCAN+rVV10's changes of energy in a larger supercell of 144 atoms at four k-points", "program": "Our DFT code, after the semilocal runs in VASP 6.6.1, with our own scripts for the search, the relaxations and the size correction", "known_error": "As it's run here, against 9 measured levels of interstitials (all in Si or Ge), this method was 0.23 eV off on average, or 20% of the gap (54% at worst), and mostly too high, where guessing mid-gap is 26% off. Any that it didn't find in the gap (2) count as at its edge. That missed our pass mark, since it lacked over a fifth of the levels. It gave no value for 1 more. The tests of the method as it's run here weren't blind: the calculation, and our rules for which values count, were refined after results on those cases had been seen, though nothing was fitted to them."}, "values": {"host_band_gap_eV": 1.41, "stable_charges": [3, 2, 0, -1], "further_charges_may_be_stable": true, "transition_levels": [{"charges": "+3/+2", "above_valence_band_eV": 0.47, "below_conduction_band_eV": 0.94}, {"charges": "+2/0", "above_valence_band_eV": 0.92, "below_conduction_band_eV": 0.49}, {"charges": "0/-1", "above_valence_band_eV": 1.2, "below_conduction_band_eV": 0.21}]}}}, "formation_energy_from_the_elements_in_mid_gap": {"about": "The guest comes from its element at 0 K, and any atom that it replaces returns to its own, so no compound limits their chemical potentials. The Fermi level is in the middle of HSE06's gap, and each method has its own lowest charge there. The elements have r²SCAN's structures and magnetic orders in each method, but for weak moments and moves worth under 0.05 eV, and any change that r²SCAN found in a larger supercell is added in each. Unless it's noted otherwise, the r²SCAN and rev-vdW-DF2 values are VASP's, shifted by our DFT code's difference from it on single points in r²SCAN. The HSE06 value comes from the same code and supercells as its levels, with no dispersion forces. The rev-vdW-DF2 value comes from single points in VASP on r²SCAN's structures and spins, at each charge within 0.5 eV of the lowest in r²SCAN. HSE06's and rev-vdW-DF2's formation energies haven't been checked against measurements. HSE06's value rests on elemental Ti, and a hybrid is poorly suited to a metal with partly filled d bands.", "r²SCAN+rVV10": {"program": "VASP, shifted towards our DFT code", "charge": 2, "energy_eV": 0.26}, "HSE06": {"program": "our DFT code", "charge": 2, "energy_eV": 0.02, "by_charge_with_fermi_level_at_valence_band_top_eV": {"+3": -1.96, "+2": -1.44, "+1": -0.51, "0": 0.45, "−1": 1.53, "−2": 2.99}}, "rev-vdW-DF2": {"program": "VASP, shifted towards our DFT code", "charge": 2, "energy_eV": 0.5}, "agreement": {"on_the_sign": "too near zero to tell", "spread_eV": 0.48, "spread_as_percent_of_the_mean_size": 185}}, "explaining_quantities": {"about": "These are for the first supercell, and the charges that came out stable, except those whose energy is only an estimate. Each functional relaxes from the last one's structure, and stops once it's predicted to gain under 8 meV more (16 in r²SCAN, after its first step), so distances may be a few hundredths of an Å off its own minimum, or still the last one's. One k-point can split bonds that should be equal, by as much as 6% for a soft centre in a narrow gap, and so a splitting of that size doesn't show a real distortion. A guest's move off its site may be false too. Orbitals are Kohn–Sham ones at the supercell's one k-point, which misses the band edges, and count from that functional's own valence-band top with no correction for the cell's charge, so they aren't transition levels. The nearest atoms needn't all be bonded.", "host_band_edges_on_r²SCAN+rVV10's_structure_with_the_mean_potentials_aligned": {"r²SCAN+rVV10": {"valence_band_top_eV": 0.0, "conduction_band_bottom_eV": 1.1}, "HSE06": {"valence_band_top_eV": -0.16, "conduction_band_bottom_eV": 1.3}}, "host_static_permittivity_in_r²SCAN_principal_values": [17.0, 17.6, 21.9], "r²SCAN+rVV10": {"moments_and_shares": "within VASP's atomic spheres", "by_charge": {"+4": {"nearest_atoms_Å": {"S": [2.33], "Se": [2.52, 2.6, 2.64], "Ge": [2.79, 2.81]}, "largest_move_of_a_host_atom_Å": 1.09, "the_cell's_moment_μB": 0, "highest_filled_orbital": {"eV": -0.19, "percent_on_the_guest": 3}, "lowest_empty_orbital": {"eV": 0.64, "percent_on_the_guest": 71}}, "+3": {"nearest_atoms_Å": {"S": [2.33], "Se": [2.6, 2.66, 2.7], "Ge": [2.76, 2.76]}, "largest_move_of_a_host_atom_Å": 1.1, "the_cell's_moment_μB": 1, "moment_on_the_guest_μB": 0.82, "highest_filled_orbital": {"eV": 0.22, "percent_on_the_guest": 74}, "lowest_empty_orbital": {"eV": 0.78, "percent_on_the_guest": 58}}, "+2": {"nearest_atoms_Å": {"S": [2.36], "Se": [2.6, 2.67, 2.69], "Ge": [2.68, 2.75]}, "largest_move_of_a_host_atom_Å": 1.13, "the_cell's_moment_μB": 2, "moment_on_the_guest_μB": 1.19, "highest_filled_orbital": {"eV": 0.49, "percent_on_the_guest": 58}, "lowest_empty_orbital": {"eV": 1.05, "percent_on_the_guest": 22}}, "0": {"nearest_atoms_Å": {"S": [2.41], "Se": [2.56, 2.65, 2.82], "Ge": [2.67, 2.81, 2.95]}, "largest_move_of_a_host_atom_Å": 1.1, "the_cell's_moment_μB": 2, "moment_on_the_guest_μB": 1.13, "highest_filled_orbital": {"eV": 0.64, "percent_on_the_guest": 49}, "lowest_empty_orbital": {"eV": 1.06, "percent_on_the_guest": 9}}, "-1": {"nearest_atoms_Å": {"S": [2.27], "Ge": [2.65, 2.76], "Se": [2.66, 2.69, 2.71]}, "largest_move_of_a_host_atom_Å": 1.24, "the_cell's_moment_μB": 1, "moment_on_the_guest_μB": 0.77, "highest_filled_orbital": {"eV": 0.41, "percent_on_the_guest": 63}, "lowest_empty_orbital": {"eV": 1.16, "percent_on_the_guest": 10}}, "-2": {"nearest_atoms_Å": {"S": [2.5], "Ge": [2.58, 2.64, 2.7], "Se": [2.66, 2.79, 2.93]}, "largest_move_of_a_host_atom_Å": 1.39, "the_cell's_moment_μB": 2, "moment_on_the_guest_μB": 1.21, "highest_filled_orbital": {"eV": 0.7, "percent_on_the_guest": 62}, "lowest_empty_orbital": {"eV": 1.18, "percent_on_the_guest": 7}}}}, "HSE06": {"moments_and_shares": "Hirshfeld's and Voronoi's, in our DFT code", "by_charge": {"+3": {"nearest_atoms_Å": {"S": [2.35], "Se": [2.6, 2.62, 2.68], "Ge": [2.78, 2.79]}, "largest_move_of_a_host_atom_Å": 1.08, "the_cell's_moment_μB": 1, "moment_on_the_guest_μB": 0.89, "highest_filled_orbital": {"eV": -0.15, "percent_on_the_guest": 1}, "lowest_empty_orbital": {"eV": 1.35, "percent_on_the_guest": 29}}, "+2": {"nearest_atoms_Å": {"S": [2.38], "Se": [2.62, 2.66, 2.71], "Ge": [2.73, 2.78]}, "largest_move_of_a_host_atom_Å": 1.12, "the_cell's_moment_μB": 2, "moment_on_the_guest_μB": 1.46, "highest_filled_orbital": {"eV": 0.34, "percent_on_the_guest": 51}, "lowest_empty_orbital": {"eV": 1.48, "percent_on_the_guest": 5}}, "+1": {"nearest_atoms_Å": {"S": [2.39], "Se": [2.59, 2.66, 2.75], "Ge": [2.74, 2.79, 2.87]}, "largest_move_of_a_host_atom_Å": 1.1, "the_cell's_moment_μB": 1, "moment_on_the_guest_μB": 0.9, "highest_filled_orbital": {"eV": 0.08, "percent_on_the_guest": 6}, "lowest_empty_orbital": {"eV": 1.4, "percent_on_the_guest": 12}}, "0": {"nearest_atoms_Å": {"S": [2.46], "Se": [2.55, 2.64, 2.86], "Ge": [2.68, 2.89, 3.01]}, "largest_move_of_a_host_atom_Å": 1.15, "the_cell's_moment_μB": 2, "moment_on_the_guest_μB": 1.46, "highest_filled_orbital": {"eV": 0.53, "percent_on_the_guest": 43}, "lowest_empty_orbital": {"eV": 1.49, "percent_on_the_guest": 3}}, "-1": {"nearest_atoms_Å": {"S": [2.28], "Se": [2.65, 2.7, 2.72], "Ge": [2.66, 2.8]}, "largest_move_of_a_host_atom_Å": 1.29, "the_cell's_moment_μB": 1, "moment_on_the_guest_μB": 0.9, "highest_filled_orbital": {"eV": 0.38, "percent_on_the_guest": 6}, "lowest_empty_orbital": {"eV": 1.55, "percent_on_the_guest": 3}}, "-2": {"nearest_atoms_Å": {"S": [2.51], "Ge": [2.61, 2.68, 2.82], "Se": [2.67, 2.78, 2.92]}, "largest_move_of_a_host_atom_Å": 1.4, "the_cell's_moment_μB": 2, "moment_on_the_guest_μB": 1.48, "highest_filled_orbital": {"eV": 0.52, "percent_on_the_guest": 5}, "lowest_empty_orbital": {"eV": 1.58, "percent_on_the_guest": 2}}}}, "DD-RSH-CAM": {"moments_and_shares": "Hirshfeld's and Voronoi's, in our DFT code", "by_charge": {"+3": {"nearest_atoms_Å": {"S": [2.36], "Se": [2.6, 2.61, 2.69], "Ge": [2.79, 2.81]}, "largest_move_of_a_host_atom_Å": 1.09, "the_cell's_moment_μB": 1, "moment_on_the_guest_μB": 0.92, "highest_filled_orbital": {"eV": -0.13, "percent_on_the_guest": 1}, "lowest_empty_orbital": {"eV": 1.38, "percent_on_the_guest": 16}}, "+2": {"nearest_atoms_Å": {"S": [2.4], "Se": [2.64, 2.67, 2.71], "Ge": [2.79, 2.79]}, "largest_move_of_a_host_atom_Å": 1.12, "the_cell's_moment_μB": 2, "moment_on_the_guest_μB": 1.56, "highest_filled_orbital": {"eV": 0.14, "percent_on_the_guest": 43}, "lowest_empty_orbital": {"eV": 1.47, "percent_on_the_guest": 2}}, "0": {"nearest_atoms_Å": {"S": [2.45], "Se": [2.6, 2.7, 2.79], "Ge": [2.76, 2.86]}, "largest_move_of_a_host_atom_Å": 1.13, "the_cell's_moment_μB": 2, "moment_on_the_guest_μB": 1.59, "highest_filled_orbital": {"eV": 0.23, "percent_on_the_guest": 37}, "lowest_empty_orbital": {"eV": 1.46, "percent_on_the_guest": 4}}, "-1": {"nearest_atoms_Å": {"S": [2.29], "Se": [2.65, 2.67, 2.71], "Ge": [2.69, 2.81]}, "largest_move_of_a_host_atom_Å": 1.27, "the_cell's_moment_μB": 1, "moment_on_the_guest_μB": 0.93, "highest_filled_orbital": {"eV": 0.41, "percent_on_the_guest": 6}, "lowest_empty_orbital": {"eV": 1.51, "percent_on_the_guest": 2}}}}}, "structure": {"host": {"relaxed_in": "r²SCAN+rVV10", "relaxed_by": "our DFT code", "cell": {"a": 5.879, "b": 5.879, "c": 11.485, "alpha": 101.76, "beta": 102.22, "gamma": 100.71}, "sites": [["Ge", "2i", 0.1277, 0.246, 0.1248], ["Ge", "2i", 0.2418, 0.616, 0.6208], ["Ge", "2i", 0.2437, 0.8702, 0.3798], ["Ge", "2i", 0.3627, 0.2547, 0.8678], ["Se", "2i", 0.2075, 0.697, 0.1512], ["Se", "2i", 0.2975, 0.8064, 0.8498], ["Se", "2i", 0.3033, 0.2989, 0.3545], ["S", "2i", 0.1889, 0.2112, 0.6502]], "starting_structure": "an ordered model of a disordered alloy, made by putting other elements into a structure from the Materials Project or the Crystallography Open Database and relaxing it with the learned potential PET-OMat"}, "defect_in_r²SCAN+rVV10": {"supercell_vectors_Å": [[-11.759, 0.017, -0.021], [3.539, -2.952, -10.849], [-3.71, -11.548, 0.007]], "the_16_nearest_atoms_from_the_guest_by_charge_Å": {"+4": [["S", 1.8, -1.47, 0.07], ["Se", -1.96, 1.58, 0.12], ["Se", 0.95, 1.37, -2.0], ["Se", -1.2, -1.28, -1.96], ["Ge", 0.74, 2.4, 1.22], ["Ge", -2.28, -1.1, 1.21], ["Ge", 0.5, -0.39, 2.87], ["Ge", 0.87, -0.79, -3.32], ["Ge", -2.43, 1.93, -2.55], ["Se", 3.96, 1.52, 0.1], ["Se", -0.73, -4.22, 0.11], ["Ge", 4.16, -1.0, 0.41], ["Ge", 1.77, -3.91, 0.36], ["S", 2.77, 0.12, 3.31], ["Se", 0.42, -2.83, 3.3], ["S", -3.21, 0.09, 3.1]], "+3": [["S", 1.75, -1.53, 0.12], ["Se", 0.87, 1.39, -2.02], ["Se", -2.13, 1.58, 0.19], ["Se", -1.29, -1.3, -1.97], ["Ge", 0.61, 2.4, 1.22], ["Ge", -2.39, -0.89, 1.07], ["Ge", 0.42, -0.41, 2.89], ["Ge", 0.78, -0.8, -3.3], ["Ge", -2.52, 1.89, -2.45], ["Se", 3.84, 1.51, 0.13], ["Ge", 4.08, -1.02, 0.44], ["Se", -0.81, -4.21, 0.14], ["Ge", 1.71, -3.92, 0.41], ["S", 2.69, 0.11, 3.35], ["Se", 0.33, -2.84, 3.32], ["Se", -0.85, 3.08, 3.18]], "+2": [["S", 1.75, -1.57, 0.24], ["Se", 0.89, 1.38, -2.02], ["Se", -2.16, 1.55, 0.27], ["Ge", 0.61, 2.32, 1.2], ["Se", -1.31, -1.32, -1.95], ["Ge", -2.35, -0.92, 1.09], ["Ge", 0.35, -0.37, 3.07], ["Ge", 0.8, -0.82, -3.24], ["Ge", -2.53, 1.86, -2.39], ["Se", 3.81, 1.49, 0.21], ["Ge", 4.06, -1.03, 0.56], ["Se", -0.82, -4.22, 0.23], ["Ge", 1.69, -3.95, 0.54], ["S", 2.67, 0.11, 3.45], ["Se", 0.3, -2.86, 3.43], ["Ge", 3.4, 1.8, -2.29]], "0": [["S", 1.97, -1.37, 0.12], ["Se", -1.7, 1.9, 0.14], ["Se", -1.04, -1.18, -2.13], ["Ge", -1.99, -1.19, 1.32], ["Ge", 0.97, 2.4, 1.1], ["Se", 1.19, 1.47, -2.09], ["Ge", 0.72, -0.33, 2.84], ["Ge", 1.09, -0.66, -3.39], ["Ge", -2.09, 2.09, -2.39], ["Se", -0.59, -4.07, 0.06], ["Ge", 1.94, -3.74, 0.44], ["S", -4.06, -1.37, 0.14], ["S", -3.02, 0.25, 3.07], ["Se", 0.46, -2.81, 3.25], ["Ge", 4.29, -0.86, 0.45], ["S", 2.96, 0.12, 3.26]], "-1": [["S", 1.75, -1.45, -0.15], ["Ge", 1.61, 1.38, -1.58], ["Se", -1.46, -1.08, 1.94], ["Se", -2.03, 1.76, -0.19], ["Se", 0.85, 1.66, 1.96], ["Ge", -1.15, -1.86, -1.69], ["Ge", 1.91, -1.53, 2.25], ["Ge", -0.84, 0.97, -3.16], ["Ge", -1.47, 1.27, 2.83], ["Se", -1.04, -4.02, -0.31], ["Se", 3.84, 1.85, -0.37], ["S", 0.4, -2.57, -3.41], ["Se", 2.83, 0.14, -3.43], ["S", -4.46, -1.11, -0.22], ["S", 0.3, 4.6, -0.24], ["Ge", -4.51, 1.28, -0.63]], "-2": [["S", 1.89, -1.59, 0.36], ["Ge", 1.95, 1.27, -1.11], ["Ge", -1.01, -2.08, -1.28], ["Se", -1.95, 1.75, 0.45], ["Ge", -0.72, 0.82, -2.47], ["Se", -1.25, -1.13, 2.22], ["Se", 1.01, 1.55, 2.27], ["Ge", -1.35, 1.23, 3.04], ["Ge", 2.02, -1.6, 2.67], ["S", 0.56, -2.81, -2.95], ["Se", -3.06, 0.29, -2.9], ["Se", -0.82, -4.18, 0.22], ["S", -0.47, 3.17, -2.86], ["Se", 3.12, -0.01, -2.95], ["Se", 4.1, 1.71, 0.16], ["S", -4.34, -1.13, 0.28]]}}}, "notes": {"on all the methods": ["Charges from +4 to −2 were calculated, in a supercell of 64 atoms whose images lie 11.8 Å apart. There, at one mean-value k-point, away from Γ, VASP relaxed 280 defect structures with PBEsol, and then, with r²SCAN+rVV10, the best at each charge that the defect held. A relaxation stops, often at its first step in the second functional, once it is predicted to gain under 4 meV more in the first or 8 meV in the second (16 after its first step), and that gain is counted. One that runs out of steps may have up to 50 meV left. The size correction (after Kumagai and Oba) uses a static permittivity of 17 to 22 by axis. Of the structures in PBEsol, 168 began from random places, at charges of +4, +3, +2, +1, 0, −1 and −2, and five of these came to no usable end. An earlier best structure at each such charge was also relaxed further in PBEsol, towards a tolerance of 0.2 meV. Where PBEsol left other forms near the best there, the lowest few were relaxed in r²SCAN+rVV10 too. Last, four in PBEsol began from the best structure of a nearby charge. That stage, with its finds carried to nearby charges, lowered the first supercell's own state by 0.25 eV at +4, 0.08 eV at −1 and 0.19 eV at −2. Since the first supercell's size can decide between close structures, seven more of them, at charges of +4, +3, +1, 0, −1 and −2, were relaxed in r²SCAN+rVV10 in a larger one too. No clearly lower state came of that.", "Only its likeliest places and some random ones were calculated, so a lower one may have been missed.", "A guest that takes a host atom's site, and leaves that atom between the others, can count as this defect too, but the search often misses such forms. The values aren't compared with those of the two as separate defects, which may cost less.", "Only the nearest neighbours are listed, so longer bonds may be left out.", "Every value leaves out spin–orbit coupling, which in r²SCAN+rVV10 hardly changes the host's gap.", "The host was relaxed with its symmetry kept. On a coarser k-mesh that both codes took, VASP's gap with the supercell's PAW files differs from our DFT code's in HSE06 by −0.006 eV (−0.4%), and in DD-RSH-CAM by +0.026 eV (+1.8%).", "DD-RSH-CAM's share of exact exchange comes from the electronic permittivity in r²SCAN, and wasn't made self-consistent. Fitted to the screening in the random-phase approximation on r²SCAN's bands, its inverse range is 1.24 Å⁻¹.", "The search can still miss a lower structure. In 91 settled defects of a random sample, twelve further random starting structures at each charge that they held lowered the least energy at some Fermi level by over 0.1 eV in 11, in r²SCAN's first supercell. The median of those falls was 0.4 eV (17% of the gap), and the largest 1.9 eV. Counting unstable charges too, 27 of 424 states fell by over 0.1 eV. This record's search had one more round than was tested there, and how often that still misses a structure wasn't measured.", "At a charge of +4, −1 and −2, the search's last stage replaced its earlier state, for a gain of under 0.5 eV. That earlier state could still be the lower in a larger supercell or a hybrid.", "To scale any error here, 0.1 eV is 6.9% of this crystal's gap in HSE06. The tests and other runs of ours that the methods' notes cite mostly used earlier builds of the programs."], "on r²SCAN+rVV10": ["Aligned by the mean electrostatic potential, HSE06's valence-band top lies 0.16 eV below r²SCAN+rVV10's, and its conduction-band bottom 0.19 eV above r²SCAN+rVV10's, whose gap is 1.10 eV with the supercell's settings. Unless it is said below, a deep level stays put while those edges move, so its depth changes by that edge's shift.", "With r²SCAN+rVV10, VASP also relaxed the states that are stable or nearly so in a larger supercell, of 144 atoms whose images lie 15.6 Å apart, and corrected them likewise. That changed their energies by +0.16 eV at +4, +0.08 eV at +3, +0.06 eV at +2, +0.13 eV at +1, +0.10 eV at 0, +0.24 eV at −1 and +0.39 eV at −2. In that cell they and the perfect crystal were last relaxed with four k-points in place of one, which by itself changed their energies by up to 0.12 eV. The results include those changes, while the structures and the relaxation that follows a capture are the first cell's. Any other charge takes the change of the nearest one that was repeated. Counting from the valence-band top, the first cell alone gave (+4/+3) at 0.13 eV; (+3/+2) at 0.48 eV; (+2/+1) at 0.85 eV; (+1/0) at 0.87 eV; (0/−1) at 0.96 eV; (−1/−2) at 1.18 eV. A still larger cell might move (0/−1) and (−1/−2) by up to as much again, either way.", "The level (+2/0) takes more than one electron at once, but there the charge +1 lies 0.04 eV higher, so near that a negative U isn't shown.", "At a charge of +4, it has 1 S at 2.33 Å, 3 Se at 2.52 to 2.64 Å and 2 Ge at 2.80 Å, and 3 Ge atoms have moved 0.9 to 1.1 Å away from it. At a charge of +3, with one unpaired electron and 81% of the atoms' spin on one Ti, it has 1 S at 2.33 Å, 3 Se at 2.60 to 2.70 Å and 2 Ge at 2.76 Å, and 3 Ge atoms have moved 0.8 to 1.1 Å away from it. At a charge of +2, with two unpaired electrons and 73% of the atoms' spin on one Ti, it has 1 S at 2.36 Å, 3 Se at 2.60 to 2.69 Å and 2 Ge at 2.68 to 2.75 Å, and one Ge atom has moved 1.1 Å away from it. At a charge of 0, with two unpaired electrons and 71% of the atoms' spin on one Ti, it has 1 S at 2.41 Å, 3 Se at 2.56 to 2.82 Å and 2 Ge at 2.67 to 2.81 Å, and 3 Ge atoms have moved 0.8 to 1.1 Å away from it. At a charge of −1, with one unpaired electron and 79% of the atoms' spin on one Ti, it has 1 S at 2.27 Å, 2 Ge at 2.65 to 2.76 Å and 3 Se at 2.66 to 2.71 Å, and 2 Ge atoms have moved 1.1 to 1.2 Å away from it.", "At a charge of 0 the defect can capture a hole from the valence-band top, which frees 0.83 eV. The atoms then move, by 2.3 amu^½ Å in mass-weighted distance, and give 0.17 eV to phonons, so the emission peaks at 0.67 eV. Of that relaxation, 0.05 eV is the correction for the cell's size, mostly for the ions' polarisation beyond it. The motion and its forces are only those within the cell. By the forces that set off that motion, the phonons' mean energy is 21 meV, and so the Huang–Rhys factor is 8.1. That makes the band 0.14 eV wide at half its height in the cold, and 0.22 eV at 300 K. The two states' parabolas cross 0.67 eV up, which is the classical barrier to capture without light. Any error in HSE06's gap passes into these energies. This capture is at the level (+1/0), 0.83 eV above the valence-band top and 0.62 eV below the conduction-band bottom. That isn't among the levels above, since the state at a charge of +1 misses being stable by 0.04 eV where it comes nearest. In that state, with one unpaired electron and 81% of the atoms' spin on one Ti, it has 1 S at 2.36 Å, 3 Se at 2.59 to 2.74 Å and 2 Ge at 2.73 to 2.77 Å, and 3 Ge atoms have moved 0.9 to 1.1 Å away from it. Stiff modes rule the phonons' mean energy, so the Huang–Rhys factor is a lower bound. This isn't the light of a transition within Ti's own d or f shells, which wasn't calculated. In our tests of an earlier version of this method in GaN, emission peaks were 0.15 to 0.9 eV too low, or 4 to 26% of its gap.", "Where Ti has a partly filled d or f shell, its levels are less sure, since r²SCAN misplaces such a shell. That near the valence-band top, and at so high a charge, (+4/+3) may not lie in the gap at all, given the error of the correction for the cell's size. That near the conduction-band bottom, and at so high a charge, (−1/−2) may not lie in the gap at all, given the error of the correction for the cell's size.", "The level (+4/+3) lies inside r²SCAN's own valence band, and would leave the gap if it moved with that edge to HSE06's. The level (−1/−2) lies inside r²SCAN's own conduction band, and would leave the gap if it moved with that edge to HSE06's. The charge −1 is stable by only 0.12 eV, which is within this method's error, so it may not be stable at all. Its structure at a charge of −2 isn't described here, and may differ by bonds that are broken or made.", "The formation energies count from the elements at 0 K, and not from a real growth, since a compound that limits that is held out so that predictions can be checked on it. So they don't tell how readily the defect forms, and may be below zero."], "on HSE06": ["Our DFT code then relaxed the perfect cell and twelve of the defect's structures in HSE06, on the same lattice but without dispersion forces. The perfect cell's atoms moved by up to 0.02 Å, which gained 0.02 eV, and the defect's structures were given the same moves beforehand. The valence-band top and the gap of 1.47 eV are HSE06's by our DFT code for the crystal's own cell, whose atoms were relaxed likewise, but on a k-mesh and with its symmetry kept. That widened the gap by 0.01 eV.", "At each structure's end our DFT code searched for a lower electronic state, with the net spin free. The atoms were held in that search, so it can miss a state that is lower only once they have moved. For the states that count it found none more than 0.03 eV lower.", "At a charge of −1 the defect was also relaxed from the structure and spin that it has in DD-RSH-CAM, which gave no clearly lower state that it holds tightly.", "With r²SCAN+rVV10, VASP also relaxed the states that are stable or nearly so in a larger supercell, of 144 atoms whose images lie 15.6 Å apart, and corrected them likewise. That changed their energies by +0.16 eV at +4, +0.08 eV at +3, +0.06 eV at +2, +0.13 eV at +1, +0.10 eV at 0, +0.24 eV at −1 and +0.39 eV at −2. In that cell they and the perfect crystal were last relaxed with four k-points in place of one, which by itself changed their energies by up to 0.12 eV. HSE06 wasn't run in that cell, and its energies at those charges are given the same changes. A still larger cell might move a level by up to as much again, either way. Any other charge takes the change of the nearest one that was repeated.", "As the Fermi level rises through the gap, the defect's charge goes from +3 to +2, then +1, then 0, then −1, then −2. (+3/+2) lies 0.52 eV above the valence-band top and 0.95 eV below the conduction-band bottom. (+2/+1) lies 0.93 eV above the valence-band top and 0.53 eV below the conduction-band bottom. (+1/0) lies 0.96 eV above the valence-band top and 0.51 eV below the conduction-band bottom. (0/−1) lies 1.08 eV above the valence-band top and 0.38 eV below the conduction-band bottom. (−1/−2) lies 1.46 eV above the valence-band top and 0.00 eV below the conduction-band bottom.", "Counting from the valence-band top, the study from r²SCAN+rVV10's energies, in HSE06's gap of 1.46 eV on r²SCAN's structure, has (+4/+3) at 0.05 eV; (+3/+2) at 0.46 eV; (+2/0) at 0.88 eV; (0/−1) at 1.10 eV; (−1/−2) at 1.33 eV.", "At a charge of +3, with one unpaired electron and 83% of the atoms' spin on one Ti, it has 1 S at 2.35 Å, 3 Se at 2.60 to 2.68 Å and 2 Ge at 2.79 Å, and 3 Ge atoms have moved 0.8 to 1.1 Å away from it. At a charge of +2, with two unpaired electrons and 72% of the atoms' spin on one Ti, it has 1 S at 2.38 Å, 3 Se at 2.62 to 2.71 Å and 2 Ge at 2.73 to 2.78 Å, and 2 Ge atoms have moved 0.9 to 1.1 Å away from it. At a charge of +1, with one unpaired electron and 82% of the atoms' spin on one Ti, it has 1 S at 2.39 Å, 3 Se at 2.59 to 2.75 Å and 3 Ge at 2.74 to 2.87 Å, and 3 Ge atoms have moved 1.0 to 1.1 Å off their sites. At a charge of 0, with two unpaired electrons and 73% of the atoms' spin on one Ti, it has 1 S at 2.46 Å, 3 Se at 2.55 to 2.86 Å and 2 Ge at 2.68 to 2.89 Å, and 2 Ge atoms have moved 1.1 to 1.2 Å off their sites. At a charge of −1, with one unpaired electron and 80% of the atoms' spin on one Ti, it has 1 S at 2.28 Å, 3 Se at 2.65 to 2.72 Å and 1 Ge at 2.66 Å, and 2 Ge atoms have moved 1.2 to 1.3 Å off their sites.", "The defect's own relaxation in HSE06 gained 0.03 eV at +4, 0.03 eV at +3, 0.07 eV at +2, 0.09 eV at +1, 0.08 eV at 0, 0.08 eV at −1 and 0.05 eV at −2.", "At a charge of +1 the defect can capture a hole from the valence-band top, which frees 0.93 eV. The atoms then move, by 12.7 amu^½ Å in mass-weighted distance. Any error in HSE06's gap passes into these energies. With the atoms held, the captured hole's level lies near its band as the supercell's own run has that, which needn't be at the edge from which these energies count. So it may be mixed with that band's states, which would weaken the forces, and the relaxation energy, the phonons' energy, the Huang–Rhys factor, the barrier and any emission aren't settled. This isn't the light of a transition within Ti's own d or f shells, which wasn't calculated. This hybrid's light, as it's calculated here, wasn't checked against measurement. In r²SCAN+rVV10 a larger supercell with four k-points makes the relaxation energy 73% lower. If the defect's level is nearly degenerate, those four can hide a real Jahn–Teller distortion, and that cell's value may itself be too low. Neither cell's value is known to be right. This capture's own is the first cell's, so it and the distance, Huang–Rhys factor, barrier and emission that go with it can't be trusted. The zero-phonon line doesn't depend on it.", "Where Ti has a partly filled d or f shell, its levels are less sure, since its starting structures and spins come from semilocal functionals, and a hybrid too can misplace such a shell. That near the conduction-band bottom, and at so high a charge, (−1/−2) may not lie in the gap at all, given the error of the correction for the cell's size.", "The charges +1 and 0 are stable by 0.06 eV at most, which is within this method's error, so they may not all be stable."], "on DD-RSH-CAM": ["Our DFT code then relaxed the perfect cell and twelve of the defect's structures in DD-RSH-CAM, on the same lattice but without dispersion forces. The perfect cell's atoms moved by up to 0.02 Å, which gained 0.01 eV, and the defect's structures were given the same moves beforehand. The valence-band top and the gap of 1.41 eV are DD-RSH-CAM's by our DFT code for the crystal's own cell, whose atoms were relaxed likewise, but on a k-mesh and with its symmetry kept. That hardly changed the gap. DD-RSH-CAM's share of exact exchange falls from 100% at short range to 8% at long range, which is the inverse of the crystal's electronic permittivity, and is half way between at 0.4 Å.", "At each structure's end our DFT code searched for a lower electronic state, with the net spin free. The atoms were held in that search, so it can miss a state that is lower only once they have moved. For the states that count it found none more than 0.03 eV lower.", "At a charge of −1 the defect was also relaxed from the structure and spin that it has in HSE06, which gave no clearly lower state that it holds tightly.", "With r²SCAN+rVV10, VASP also relaxed the states that are stable or nearly so in a larger supercell, of 144 atoms whose images lie 15.6 Å apart, and corrected them likewise. That changed their energies by +0.16 eV at +4, +0.08 eV at +3, +0.06 eV at +2, +0.13 eV at +1, +0.10 eV at 0, +0.24 eV at −1 and +0.39 eV at −2. In that cell they and the perfect crystal were last relaxed with four k-points in place of one, which by itself changed their energies by up to 0.12 eV. DD-RSH-CAM wasn't run in that cell, and its energies at those charges are given the same changes. A still larger cell might move a level by up to as much again, either way. Any other charge takes the change of the nearest one that was repeated.", "As the Fermi level rises through the gap, the defect's charge goes from +3 to +2, then 0, then −1. (+3/+2) lies 0.47 eV above the valence-band top and 0.94 eV below the conduction-band bottom. (+2/0) lies 0.92 eV above the valence-band top and 0.49 eV below the conduction-band bottom. It takes more than one electron at once, but there the charge +1 lies 0.05 eV higher, so near that a negative U isn't shown. (0/−1) lies 1.20 eV above the valence-band top and 0.21 eV below the conduction-band bottom.", "Counting from the valence-band top, the study from r²SCAN+rVV10's energies, in HSE06's gap of 1.5 eV, has (+4/+3) at 0.05 eV; (+3/+2) at 0.46 eV; (+2/0) at 0.88 eV; (0/−1) at 1.10 eV; (−1/−2) at 1.33 eV. That puts (+4/+3) 1.40 eV, (+3/+2) 0.99 eV, (+2/0) 0.58 eV, (0/−1) 0.36 eV and (−1/−2) 0.12 eV below HSE06's conduction-band bottom.", "At a charge of +3, with one unpaired electron and 85% of the atoms' spin on one Ti, it has 1 S at 2.36 Å, 3 Se at 2.60 to 2.69 Å and 2 Ge at 2.80 Å, and 3 Ge atoms have moved 0.8 to 1.1 Å away from it. At a charge of +2, with two unpaired electrons and 77% of the atoms' spin on one Ti, it has 1 S at 2.40 Å, 3 Se at 2.64 to 2.71 Å and 2 Ge at 2.79 Å, and 2 Ge atoms have moved 0.9 to 1.1 Å away from it. At a charge of 0, with two unpaired electrons and 79% of the atoms' spin on one Ti, it has 1 S at 2.45 Å, 3 Se at 2.60 to 2.79 Å and 2 Ge at 2.76 to 2.86 Å, and 3 Ge atoms have moved 0.9 to 1.1 Å off their sites. At a charge of −1, with one unpaired electron and 83% of the atoms' spin on one Ti, it has 1 S at 2.29 Å, 3 Se at 2.65 to 2.71 Å and 1 Ge at 2.69 Å, and 2 Ge atoms have moved 1.1 to 1.3 Å away from it.", "The defect's own relaxation in DD-RSH-CAM gained 0.02 eV at +4, 0.04 eV at +3, 0.11 eV at +2, 0.09 eV at +1, 0.17 eV at 0, 0.06 eV at −1 and 0.11 eV at −2.", "The following capture's numbers are only for information, and aren't settled, since one of its two states isn't counted as stable. At a charge of 0 the defect can capture a hole from the valence-band top, which frees 0.87 eV. The atoms then move, by 3.1 amu^½ Å in mass-weighted distance, and give 0.20 eV to phonons, so the emission peaks at 0.67 eV. Of that relaxation, 0.06 eV is the correction for the cell's size, mostly for the ions' polarisation beyond it. The motion and its forces are only those within the cell. By the forces that set off that motion, the phonons' mean energy is 23 meV, and so the Huang–Rhys factor is 8.5. That makes the band 0.16 eV wide at half its height in the cold, and 0.25 eV at 300 K. The two states' parabolas cross 0.58 eV up, which is the classical barrier to capture without light. Any error in DD-RSH-CAM's gap passes into these energies. This capture is at the level (+1/0), 0.87 eV above the valence-band top and 0.54 eV below the conduction-band bottom. That isn't among the levels above, since the state at a charge of +1 misses being stable by 0.05 eV where it comes nearest. In that state, with one unpaired electron and 85% of the atoms' spin on one Ti, it has 1 S at 2.40 Å, 3 Se at 2.58 to 2.74 Å and 3 Ge at 2.77 to 2.92 Å, and 3 Ge atoms have moved 1.0 to 1.1 Å off their sites.", "Where Ti has a partly filled d or f shell, its levels are less sure, since its starting structures and spins come from semilocal functionals, and a hybrid too can misplace such a shell."]}, "run_times": ["HSE06 single point, with a search for lower states, in our DFT code, 2 runs (64 to 65 atoms): 676 to 949 s each on 8 vCPUs (Intel Xeon).", "HSE06 relaxation, with a search for lower states, in our DFT code, 13 runs (64 to 65 atoms): 195 to 4,363 s each on 8 vCPUs (AMD EPYC, Intel Xeon).", "HSE06 band edges of the host in our DFT code, 2 runs (16 atoms): 47 to 88 s each on 16 vCPUs (Intel Xeon).", "HSE06 relaxation of the host's own cell in our DFT code (16 atoms): 236 s on 8 vCPUs (Intel Xeon).", "DD-RSH-CAM single point, with a search for lower states, in our DFT code, 2 runs (64 to 65 atoms): 412 to 1,048 s each on 8 vCPUs (AMD EPYC, Intel Xeon).", "DD-RSH-CAM relaxation, with a search for lower states, in our DFT code, 14 runs (64 to 65 atoms): 579 to 5,095 s each on 8 vCPUs (AMD EPYC, Intel Xeon).", "DD-RSH-CAM band edges of the host in our DFT code, 2 runs (16 atoms): 44 to 118 s each on 16 vCPUs (Intel Xeon).", "DD-RSH-CAM relaxation of the host's own cell in our DFT code (16 atoms): 495 s on 8 vCPUs (Intel Xeon).", "HSE06 single point of a reference in our DFT code (2 atoms): 21 s on 8 vCPUs (AMD EPYC).", "r²SCAN+rVV10 single point, with a search for lower states, in our DFT code, 7 runs (64 to 65 atoms): 132 to 414 s each on 8 vCPUs (Intel Xeon).", "r²SCAN+rVV10 single point of a reference in our DFT code (2 atoms): 7 s on 8 vCPUs (AMD EPYC).", "G₀W₀ of the host in our DFT code (16 atoms): 109 s on 16 vCPUs (Intel Xeon).", "G₀W₀ of a doped supercell in our DFT code (65 atoms): 69 s on 16 vCPUs (AMD EPYC)."]}